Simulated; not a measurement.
{"formula": "KAgMnI4", "space_group": "I-4", "property": "orbital make-up of the electronic states", "method": {"name": "r²SCAN+U+rVV10 (U = 1.7 eV on Mn), with Löwdin's projections of the states", "program": "our DFT code", "known_error": "In our tests on eleven compounds of Cr to Ni, VASP's U, which acts on other orbitals than our DFT code's, gave the d states 1 to 9 points more of the valence edge, in one made the lowest empty state another band's, and moved the d states' centre up by up to 0.4 eV and the anion's p down by up to 0.6 in the five where those were compared, while another choice of orbitals often changes a share by 10 to 60% of itself."}, "notes": ["Our DFT code projects the states on free atoms' orbitals, made orthogonal by Löwdin's method, and our own script averages over energy, so counts and shares are approximate.", "A shell's centre is the mean energy of the middle 80% of its filled states, over all its element's atoms, and its marks are the means around their 10% and 90% points. Its count includes its share of the bonds, so a formally empty shell has one too.", "Energies are from the valence-band top, and states are counted down to −12 eV, or −17 for K 3p and I 5p. A shell may have gaps between its marks, so its centre is a mean and needn't be a level. Weight in a distant band can pull a mark far out, and the centre too.", "The U lowers the filled states of the shell that it acts on and raises the empty ones, so these figures depend on its size.", "The shares of the highest filled and the lowest empty state are means over any states that are degenerate with them. Those within 0.3 eV can differ, since a flatter band nearby can outweigh that state.", "The rest of the states lies in shells that aren't named, such as most elements' outer s, or in no orbital, as between the atoms. At the lowest empty state it is so large that the named shells are a poor description. Most metals' empty p shells aren't projected on, so their neighbours' counts and shares take in part of that weight.", "These states are calculated without spin–orbit coupling, which would split I 5p.", "The remaining notes are on the crystal's structure and ground state.", "In our tests on five chlorides and bromides, the gap in r²SCAN with a U was up to 1.5 eV too narrow.", "With spin–orbit coupling a gap in r²SCAN+U+rVV10 is usually too narrow, so it needn't be nearer the real one than the gap without.", "r²SCAN+U+rVV10 can choose the wrong magnetic order, or give one to a crystal that really has none."], "caution": "The crystal's structure or ground state is in some doubt; see the notes after the results.", "structure": {"cell": {"a": 7.829, "c": 8.902}, "sites": [["K", "2a", 0, 0, 0], ["Ag", "2b", 0, 0, 0.5], ["Mn", "2c", 0, 0.5, 0.25], ["I", "8g", 0.2049, 0.2283, 0.3338]], "relaxed_in": "r²SCAN+U+rVV10 (U = 1.7 eV on Mn)", "starting_structure": "a calculated one from the Alexandria database"}, "values": {"filled_shells": {"K 3p": {"electrons_per_atom": 6.0, "centre_eV": -13.19, "lower_mark_eV": -13.2, "upper_mark_eV": -13.1}, "Ag 4d": {"electrons_per_atom": 9.9, "centre_eV": -2.55, "lower_mark_eV": -3.4, "upper_mark_eV": -0.7}, "Mn 3d": {"electrons_per_atom": 5.3, "centre_eV": -4.07, "lower_mark_eV": -4.4, "upper_mark_eV": -2.2}, "I 5p": {"electrons_per_atom": 5.6, "centre_eV": -1.78, "lower_mark_eV": -3.5, "upper_mark_eV": -0.4}}, "shares_within_0.3_eV_of_the_valence_band_top_percent": {"I 5p": 76, "Ag 4d": 17, "Mn 3d": 5, "the rest": 2}, "shares_within_0.3_eV_of_the_conduction_band_bottom_percent": {"Mn 3d": 76, "I 5p": 3, "the rest": 21}, "shares_of_the_highest_filled_state_percent": {"I 5p": 79, "Ag 4d": 12, "Mn 3d": 8, "the rest": 1}, "shares_of_the_lowest_empty_state_percent": {"Mn 3d": 25, "I 5p": 8, "the rest": 67}}, "ground_state": {"method": "r²SCAN+U+rVV10", "program": "our DFT code", "energy_above_hull_meV_per_atom": 63, "magnetic_order": "antiferromagnetic"}, "notes_on_the_results": {"notes": ["The highest energy at which K 3p holds most of the states is −13.13 eV, and the next band begins 0.70 eV above that.", "The remaining notes are on the crystal's structure and ground state.", "The crystal's relaxation moved far from the starting structure.", "The spins lie 7.1 Å or more apart and hardly couple, so they would be paramagnetic at all but the lowest temperatures."]}, "run_times": {"this_property": ["Our DFT code, r²SCAN+U+rVV10 single point with density of states (14 atoms, 48 k-points, 320-point k-mesh for the density of states, spin-polarised): 2.6 min on 16 vCPUs (Intel Xeon)."]}}